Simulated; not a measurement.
{"formula": "MgZn3Te4", "space_group": "I-42m", "property": "Seebeck coefficient against doping and temperature", "of": {"carriers": "holes"}, "method": {"name": "Boltzmann equation at a constant relaxation time, on HSE06's bands with spin–orbit coupling, as our own script fitted them to its levels and r²SCAN's", "program": "The DFT code and BoltzTraP2 26.3.1"}, "notes": ["BoltzTraP2 interpolated the bands from 119 k-points that symmetry leaves distinct, and misses further points near the edges by about 1 meV.", "Each mass is that of one parabolic band with as many holes and the same conductivity or Seebeck coefficient.", "The values without an axis are for grains of all orientations side by side.", "While one sign of carrier conducts, the coefficient depends on how the relaxation time changes with energy, and not on its length. The second set of values has scattering in proportion to the density of states, which in doped crystals missed measurements by more, nearly always falling short, and sometimes had the wrong sign.", "The highest power factor is sought among the dopings of 10¹⁷ to 10²¹ per cm³ that give the coefficient the carriers' own sign, and leave the Fermi level within 0.5 eV of the gap.", "Doping only moves the Fermi level in the static crystal's bands, which is crude at 10²¹ per cm³. Phonon drag and polarons are left out, and whether the crystal can be so doped or so heated isn't calculated.", "The remaining notes are on the crystal's structure and ground state.", "The gap in r²SCAN+rVV10 is typically 20 to 30% too narrow, by our tests.", "With spin–orbit coupling a gap in r²SCAN+rVV10 is usually too narrow, so it needn't be nearer the real one than the gap without."], "caution": "Some of these results are doubtful; see the notes after them.", "values": {"net_doping_per_cm3": [1e+18, 1e+19, 1e+20, 1e+21], "seebeck_coefficient_microvolt_per_K": {"300 K": [474, 279, 112, 31], "600 K": [569, 372, 186, 63], "900 K": [627, 430, 239, 92]}, "seebeck_coefficient_with_scattering_by_density_of_states_microvolt_per_K": {"300 K": [420, 228, 73, 10], "600 K": [512, 315, 135, 24], "900 K": [565, 368, 179, 41]}, "seebeck_coefficient_by_axis_microvolt_per_K": {"a": {"300 K": [474, 279, 111, 31], "600 K": [569, 372, 186, 62], "900 K": [627, 430, 239, 92]}, "c": {"300 K": [474, 280, 112, 31], "600 K": [569, 372, 187, 63], "900 K": [628, 430, 239, 93]}}, "conductivity_over_relaxation_time_1e18_per_ohm_m_s": {"300 K": [0.051, 0.51, 4.9, 39], "600 K": [0.048, 0.48, 4.6, 39], "900 K": [0.045, 0.45, 4.4, 38]}, "conductivity_over_relaxation_time_by_axis_1e18_per_ohm_m_s": {"a": {"300 K": [0.051, 0.51, 4.9, 39], "600 K": [0.048, 0.48, 4.6, 39], "900 K": [0.045, 0.45, 4.4, 37]}, "c": {"300 K": [0.051, 0.51, 4.9, 40], "600 K": [0.048, 0.48, 4.7, 39], "900 K": [0.045, 0.45, 4.4, 38]}}, "fermi_level_below_the_valence_band_top_eV": {"300 K": [-0.08, -0.01, 0.08, 0.35], "600 K": [-0.21, -0.09, 0.05, 0.34], "900 K": [-0.37, -0.19, 0.01, 0.33]}, "conductivity_mass_in_electron_masses": {"300 K": [0.55, 0.55, 0.58, 0.72], "600 K": [0.59, 0.59, 0.61, 0.73], "900 K": [0.62, 0.63, 0.64, 0.75]}, "seebeck_mass_in_electron_masses": {"300 K": [0.86, 0.86, 0.88, 1.0], "600 K": [0.9, 0.9, 0.92, 1.1], "900 K": [0.94, 0.94, 0.96, 1.1]}, "highest_power_factor_over_relaxation_time_1e10_W_per_m_K2_s": {"300 K": 6.1, "600 K": 18, "900 K": 33}, "doping_at_that_power_factor_per_cm3": {"300 K": 7e+19, "600 K": 3e+20, "900 K": 5e+20}, "seebeck_coefficient_at_that_power_factor_microvolt_per_K": {"300 K": 130, "600 K": 126, "900 K": 125}, "gap_of_these_bands_eV": 2.18}, "structure": {"cell": {"a": 6.179, "c": 12.318}, "sites": [["Mg", "2a", 0, 0, 0], ["Zn", "2b", 0, 0, 0.5], ["Zn", "4d", 0, 0.5, 0.25], ["Te", "8i", 0.2409, 0.2409, 0.3713]], "relaxed_in": "r²SCAN+rVV10", "starting_structure": "a calculated one from the Alexandria database"}, "ground_state": {"method": "r²SCAN+rVV10", "program": "dft", "energy_above_hull_meV_per_atom": 14, "magnetic_order": "none"}, "notes_on_the_results": {"notes": ["The bands are r²SCAN's, corrected by a fit to HSE06's own levels at 37 k-points. Near the edges the fit misses a point that is left out of it by about 3 meV, on average.", "The bands have a gap of 2.18 eV, against a gap of 1.78 eV in r²SCAN with spin–orbit coupling.", "Within 0.3 eV of their top, the valence bands have maxima at Γ (one valley, shared by 2 bands)."], "on_the_method": {"known_error": "In our only tests with gaps over 1 eV in r²SCAN, on three oxides and TiCoSb, whose gaps reach 2.2 eV, it fell short of all 14 measured coefficients, typically by a third."}}, "run_times": {"this_property": ["r²SCAN single point, 2 runs (8 atoms): 6 s (36 k-points) and 8 s (200 k-points) on 4 vCPUs (Intel Xeon 6975P-C).", "r²SCAN single point with band energies, 2 runs (8 atoms, 36 k-points): 6 s (bands at 13 k-points) and 10 s (bands at 49 k-points) on 4 vCPUs (AMD EPYC 9R45).", "r²SCAN+SOC single point with band energies, 3 runs (8 atoms, 36 k-points): from 17 s (bands at 27 k-points) to 36 s (bands at 76 k-points) on 16 vCPUs (AMD EPYC), summing to 77 s.", "r²SCAN+SOC single point with band energies, 2 runs (8 atoms, 36 k-points): 27 s (bands at 5 k-points) and 32 s (bands at 8 k-points) on 4 vCPUs (AMD EPYC).", "Gaussian-process model of a hybrid's correction to the bands, 3 runs: 1 to 2 s each on 4 vCPUs (AMD EPYC), summing to 5 s.", "HSE06+SOC single point with band energies, 2 runs (8 atoms, 16 k-points, light settings): 3.9 min (bands at 14 k-points) and 4.6 min (bands at 18 k-points) on 16 vCPUs (AMD EPYC).", "BoltzTraP2, band interpolation and Boltzmann transport (8 atoms, 18 bands, 119 irreducible k-points): 13 s on 4 vCPUs (AMD EPYC).", "BoltzTraP2, band interpolation and search for valleys (8 atoms, 18 bands, 119 irreducible k-points): 9 s on 4 vCPUs (AMD EPYC).", "Together these used 2.7 vCPU-hours."]}}